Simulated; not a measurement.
{"material": "Hf0.5Zr0.5O2 with Ce on 6.25% of the cation sites, stress-free", "series": ["Hf0.5Zr0.5O2 with 2 X on cation sites, in a cell of 32 formula units, stress-free: the element X changes", "Hf0.5Zr0.5O2 with n Ce on cation sites, in a cell of 32 formula units, stress-free: the number n changes", "Fluorite oxides with 2 Ce on cation sites, in a cell of 32 formula units, stress-free: the host changes"], "method": "Plane-wave PAW DFT in our DFT code, with static nuclei, in a neutral periodic cell of 32 formula units, Hf15Zr15Ce2O64. Structures were searched with the learned potential PET-MAD, which also proposed the steps, and relaxed on r²SCAN+rVV10's forces at the k-point (¼, ¼, ¼). Values in r²SCAN, PBEsol and LDA are each relaxed again in that functional, on its own lattice, and HSE06's are single points on the r²SCAN+rVV10 structures. Energies, gaps and charges are taken on four k-points that include Γ, after a search for lower electronic states, which also tries spin in the main method, and in the others if the gap is narrow. A gap is between the last filled and the first empty level there, a defect's included. The smooth cutoff is centred at 570 eV, or 510 eV in HSE06. The cell's edges are free and its angles held, but for the monoclinic phase's own. The polar phase's long axis is a, its polar and spacer layers alternate along b, and its polar axis is c. Space groups are those of the pure oxides. Each phase was tested for a plateau by relaxing its atoms further, towards 0.001 eV/Å, and then its cell if they moved, and any fall of over 0.5 meV per formula unit was kept. The cations are in one fixed quasi-random arrangement. Coordinations are Hoppe's effective ones, with their weighted bond lengths. The search for the tetragonal phase leans against forms in which Hf and Zr lose their eighth bond, and of two searches for a sevenfold phase, one that keeps it whole is preferred to one that half collapses. Two cells' levels are lined up by the mean electrostatic potential at their O atoms. There is no vibrational, surface or interface energy.", "known_errors": ["The checks against measurements give mean differences, for r²SCAN+rVV10 unless another method is named. Our marks were set beforehand. A value's is in brackets, and changes between compositions or stresses have to be within 50% of their size, with 80% going the right way.", "The polar phase's lattice constants, against measured ones of HfO2 with Ce, Y or Zr and of ZrO2: 0.6% off on 16 values (mark 1%). This met our marks.", "The HSE06 gap, against a film of Hf0.5Zr0.5O2: 6% too high on 1 value (mark 10%). This met our marks.", "The tetragonal phase's energy over the monoclinic's at 0 K, against the heats of that change in hot HfO2 and ZrO2: 28% too high on 2 values (mark 30%); the change is 98% off. This missed our marks.", "Whether the dopants with which one lab found a high remanent polarisation (Y, La, Sr, Ba, Nd, Sm and Er) favour polar over monoclinic HfO2, at 6.25%, more than those with a low one (Al, Ga, In, Mg, Co and Ni): 42 of 42 pairs go the right way. This met our marks. The order within either group wasn't tested.", "Which way HfO2's phases move with more Y, Sr, Ba, Mg or Ce, against experiment: 5 of 6 go the right way. This met our marks. The wrong one is Mg's.", "Other dopants weren't checked, nor the effects of vacancies or strain.", "VASP's r²SCAN+rVV10 differs by 6% on 23 energies (of 36 meV per formula unit on average).", "In undoped crystals, on 33 energies (of 47 meV per formula unit on average), the differences from the RPA are 6% for r²SCAN+rVV10, 33% for r²SCAN, 13% for PBEsol, 35% for LDA and 50% for HSE06.", "A doped cell's stress-free phases are searched twice, the second time harder. So a lower form may remain.", "Another quasi-random arrangement of the dopants changed 84 energies between phases by 24% on average, and 28 meV per formula unit at most."], "doubts": ["Some of these results are doubtful; see the notes after them."], "energy_over_the_polar_phase_meV_per_formula_unit": {"monoclinic (P2₁/c)": {"r²SCAN+rVV10": -23.9, "r²SCAN": -41.1, "PBEsol": -42.2, "LDA": -28.8, "HSE06": -52.7, "methods_agree_on_the_sign": "yes"}, "antipolar orthorhombic (Pbca)": {"r²SCAN+rVV10": -12.6, "r²SCAN": -8.8, "PBEsol": -9.8, "LDA": -11.7, "HSE06": -6.5, "methods_agree_on_the_sign": "yes"}, "tetragonal (P4₂/nmc)": {"r²SCAN+rVV10": 42.0, "r²SCAN": 45.6, "PBEsol": 37.5, "LDA": 23.6, "HSE06": 43.5, "methods_agree_on_the_sign": "yes"}, "non-polar orthorhombic (Pbcn)": {"r²SCAN+rVV10": 86.8, "r²SCAN": 47.6, "PBEsol": 84.4, "HSE06": 23.2, "methods_agree_on_the_sign": "yes among these, but there is no value in LDA"}}, "lowest_of_these": {"r²SCAN+rVV10": "monoclinic", "r²SCAN": "monoclinic", "PBEsol": "monoclinic", "LDA": "monoclinic", "HSE06": "monoclinic"}, "r²SCAN+rVV10_over_the_polar_phase_in_two_other_quasi_random_arrangements_searched_once_meV_per_formula_unit": [{"monoclinic": -25.9, "antipolar": -14.1, "tetragonal": 43.8, "Pbcn": 88.9}, {"monoclinic": -24.1, "antipolar": -13.1, "tetragonal": 41.7, "Pbcn": 86.4}], "changes": {"from": "Hf0.5Zr0.5O2, stress-free", "the monoclinic (P2₁/c) phase's energy over the polar phase's, in meV per formula unit": {"r²SCAN+rVV10": 15.0, "r²SCAN": 14.6, "PBEsol": 14.2, "LDA": 15.4, "HSE06": 12.9, "methods_agree_on_the_sign": "yes"}, "the antipolar orthorhombic (Pbca) phase's energy over the polar phase's, in meV per formula unit": {"r²SCAN+rVV10": 4.2, "r²SCAN": 4.2, "PBEsol": 4.2, "LDA": 4.2, "HSE06": 4.0, "methods_agree_on_the_sign": "yes"}, "the tetragonal (P4₂/nmc) phase's energy over the polar phase's, in meV per formula unit": {"r²SCAN+rVV10": -11.9, "r²SCAN": -10.8, "PBEsol": -13.0, "LDA": -15.6, "HSE06": -10.7, "methods_agree_on_the_sign": "yes"}, "the non-polar orthorhombic (Pbcn) phase's energy over the polar phase's, in meV per formula unit": {"r²SCAN+rVV10": -1.5, "r²SCAN": 1.1, "PBEsol": -1.1, "HSE06": 3.7, "methods_agree_on_the_sign": "too close to tell among these, but there is no value in LDA"}, "the polar phase's gap, in eV": {"r²SCAN+rVV10": -2.2, "r²SCAN": -2.24, "PBEsol": -1.93, "LDA": -1.89, "HSE06": -1.72, "methods_agree_on_the_sign": "yes"}, "the polar phase's last filled and first empty levels, in eV": {"HSE06": [0.01, -1.71]}}, "phases": {"polar orthorhombic (Pca2₁)": {"search": "PET-MAD relaxed 51 starts, of which 51 kept this phase, and r²SCAN+rVV10 refined 2.", "r²SCAN+rVV10": {"a_b_c_A": [5.27, 5.067, 5.091], "volume_per_cation_site_A3": 33.99, "by_element": {"Ce": {"coordination": 6.7, "bond_A": 2.263, "bader_charge_e": 2.41}, "Hf": {"coordination": 6.8, "bond_A": 2.136, "bader_charge_e": 2.73}, "Zr": {"coordination": 6.7, "bond_A": 2.147, "bader_charge_e": 2.69}, "O": {"coordination": 3.4, "bond_A": 2.145, "bader_charge_e": -1.35}}, "mean_anion_shifts_from_fluorite_A": {"tetragonal_along_a": 0.351, "polar_along_c": 0.28, "antipolar_along_c": 0.279}, "rms_shift_from_the_pure_phase_A": 0.07}, "r²SCAN": {"a_b_c_A": [5.286, 5.078, 5.106]}, "PBEsol": {"a_b_c_A": [5.26, 5.061, 5.084]}, "LDA": {"a_b_c_A": [5.215, 5.025, 5.042]}, "gap_eV": {"r²SCAN+rVV10": 2.38, "r²SCAN": 2.34, "PBEsol": 2.1, "LDA": 2.16, "HSE06": 4.0}}, "monoclinic (P2₁/c)": {"search": "PET-MAD relaxed 51 starts, of which 51 kept this phase, and r²SCAN+rVV10 refined 2.", "r²SCAN+rVV10": {"a_b_c_A": [5.299, 5.138, 5.23], "angles_deg": [90.0, 90.0, 99.0], "volume_per_cation_site_A3": 35.16, "by_element": {"Ce": {"coordination": 6.7, "bond_A": 2.25, "bader_charge_e": 2.41}, "Hf": {"coordination": 6.7, "bond_A": 2.131, "bader_charge_e": 2.72}, "Zr": {"coordination": 6.7, "bond_A": 2.144, "bader_charge_e": 2.68}, "O": {"coordination": 3.4, "bond_A": 2.143, "bader_charge_e": -1.34}}}, "r²SCAN": {"a_b_c_A": [5.341, 5.163, 5.222], "angles_deg": [90.0, 90.0, 99.3]}, "PBEsol": {"a_b_c_A": [5.309, 5.142, 5.213], "angles_deg": [90.0, 90.0, 99.5]}, "LDA": {"a_b_c_A": [5.252, 5.097, 5.181], "angles_deg": [90.0, 90.0, 99.4]}, "gap_eV": {"r²SCAN+rVV10": 2.46, "r²SCAN": 2.41, "PBEsol": 2.18, "LDA": 2.25, "HSE06": 4.08}, "last_filled_and_first_empty_levels'_shifts_from_the_polar_phase_eV": {"HSE06": [0.0, 0.08]}}, "antipolar orthorhombic (Pbca)": {"search": "PET-MAD relaxed 51 starts, of which 51 kept this phase, and r²SCAN+rVV10 refined 2.", "r²SCAN+rVV10": {"a_b_c_A": [5.258, 5.042, 5.092], "volume_per_cation_site_A3": 33.75, "by_element": {"Ce": {"coordination": 6.8, "bond_A": 2.263, "bader_charge_e": 2.41}, "Hf": {"coordination": 6.9, "bond_A": 2.138, "bader_charge_e": 2.73}, "Zr": {"coordination": 6.8, "bond_A": 2.151, "bader_charge_e": 2.69}, "O": {"coordination": 3.4, "bond_A": 2.148, "bader_charge_e": -1.35}}}, "r²SCAN": {"a_b_c_A": [5.267, 5.056, 5.107]}, "PBEsol": {"a_b_c_A": [5.25, 5.036, 5.085]}, "LDA": {"a_b_c_A": [5.21, 4.998, 5.043]}, "gap_eV": {"r²SCAN+rVV10": 2.53, "r²SCAN": 2.47, "PBEsol": 2.24, "LDA": 2.31, "HSE06": 4.14}, "last_filled_and_first_empty_levels'_shifts_from_the_polar_phase_eV": {"HSE06": [-0.11, 0.02]}}, "tetragonal (P4₂/nmc)": {"search": "PET-MAD relaxed 51 starts, of which 51 kept this phase, and r²SCAN+rVV10 refined 2.", "r²SCAN+rVV10": {"a_b_c_A": [5.205, 5.085, 5.09], "volume_per_cation_site_A3": 33.68, "by_element": {"Ce": {"coordination": 7.6, "bond_A": 2.292, "bader_charge_e": 2.42}, "Hf": {"coordination": 6.6, "bond_A": 2.141, "bader_charge_e": 2.74}, "Zr": {"coordination": 6.7, "bond_A": 2.159, "bader_charge_e": 2.7}, "O": {"coordination": 3.3, "bond_A": 2.158, "bader_charge_e": -1.35}}, "rms_shift_from_the_pure_phase_A": 0.06, "share_of_Hf_and_Zr_with_eight_bonds_of_those_that_vacancies_allow": 1}, "r²SCAN": {"a_b_c_A": [5.232, 5.097, 5.101]}, "PBEsol": {"a_b_c_A": [5.186, 5.077, 5.082]}, "LDA": {"a_b_c_A": [5.118, 5.037, 5.044]}, "gap_eV": {"r²SCAN+rVV10": 2.75, "r²SCAN": 2.69, "PBEsol": 2.45, "LDA": 2.53, "HSE06": 4.28}, "last_filled_and_first_empty_levels'_shifts_from_the_polar_phase_eV": {"HSE06": [-0.19, 0.09]}}, "non-polar orthorhombic (Pbcn)": {"search": "PET-MAD relaxed 51 starts, of which 51 kept this phase, and r²SCAN+rVV10 refined 2.", "r²SCAN+rVV10": {"a_b_c_A": [5.664, 5.002, 5.209], "volume_per_cation_site_A3": 36.89, "by_element": {"Ce": {"coordination": 5.8, "bond_A": 2.235, "bader_charge_e": 2.44}, "Hf": {"coordination": 5.8, "bond_A": 2.084, "bader_charge_e": 2.74}, "Zr": {"coordination": 5.8, "bond_A": 2.095, "bader_charge_e": 2.7}, "O": {"coordination": 2.9, "bond_A": 2.096, "bader_charge_e": -1.35}}}, "r²SCAN": {"a_b_c_A": [5.727, 4.986, 5.242]}, "PBEsol": {"a_b_c_A": [5.681, 4.987, 5.209]}, "gap_eV": {"r²SCAN+rVV10": 2.49, "r²SCAN": 2.48, "PBEsol": 2.24, "HSE06": 4.17}, "last_filled_and_first_empty_levels'_shifts_from_the_polar_phase_eV": {"HSE06": [-0.3, -0.13]}}}, "r²SCAN+rVV10_structure_of_the_polar_phase": {"cell_A": [[10.541, 0.0, 0.0], [0.0, 10.133, 0.0], [0.0, 0.0, 10.182]], "fractional_positions": {"Ce": "0.0102 0.0011 0.0054; 0.2406 0.5028 0.2547", "Hf": "0.0155 0.0102 0.4997; 0.9824 0.2420 0.7507; 0.0140 0.5098 0.5038; 0.9835 0.7386 0.2519; 0.2662 0.2404 0.5025; 0.2669 0.7456 0.5031; 0.4856 0.2400 0.2475; 0.4845 0.2419 0.7505; 0.5164 0.5082 0.9986; 0.5163 0.5105 0.4997; 0.4865 0.7448 0.2500; 0.7332 0.0097 0.7487; 0.7635 0.2447 0.9997; 0.7656 0.2424 0.5005; 0.7645 0.7378 0.9980", "Zr": "0.9828 0.2438 0.2532; 0.0138 0.5099 0.9973; 0.9844 0.7399 0.7458; 0.2381 0.0087 0.2539; 0.2336 0.0101 0.7468; 0.2658 0.2387 0.9949; 0.2343 0.5077 0.7499; 0.2673 0.7396 0.9997; 0.5167 0.0076 0.9979; 0.5166 0.0109 0.4993; 0.4851 0.7419 0.7498; 0.7346 0.0101 0.2491; 0.7331 0.5091 0.2502; 0.7329 0.5073 0.7478; 0.7654 0.7443 0.4998", "O": "0.1367 0.1451 0.1287; 0.1167 0.1467 0.3775; 0.1315 0.1464 0.6240; 0.1199 0.1496 0.8703; 0.0607 0.4087 0.1777; 0.1760 0.4075 0.4458; 0.0616 0.4131 0.6862; 0.1847 0.4121 0.9346; 0.1267 0.6526 0.1224; 0.1144 0.6485 0.3808; 0.1347 0.6445 0.6246; 0.1163 0.6428 0.8727; 0.0718 0.9091 0.1992; 0.1868 0.9157 0.4407; 0.0642 0.9119 0.6810; 0.1886 0.9063 0.9250; 0.3865 0.1016 0.1244; 0.3686 0.1117 0.3754; 0.3841 0.1087 0.6238; 0.3679 0.1045 0.8724; 0.3207 0.3295 0.1724; 0.4246 0.3507 0.4203; 0.3155 0.3381 0.6808; 0.4337 0.3413 0.9263; 0.3920 0.6126 0.1217; 0.3727 0.6168 0.3807; 0.3838 0.6062 0.6255; 0.3672 0.6045 0.8751; 0.3185 0.8398 0.1814; 0.4329 0.8468 0.4275; 0.3176 0.8407 0.6795; 0.4358 0.8394 0.9294; 0.6326 0.1465 0.1248; 0.6167 0.1481 0.3756; 0.6345 0.1461 0.6258; 0.6148 0.1446 0.8747; 0.5638 0.4108 0.1780; 0.6802 0.4102 0.4315; 0.5639 0.4091 0.6772; 0.6812 0.4097 0.9287; 0.6353 0.6457 0.1257; 0.6161 0.6463 0.3756; 0.6330 0.6441 0.6250; 0.6160 0.6437 0.8760; 0.5705 0.9098 0.1794; 0.6836 0.9117 0.4281; 0.5666 0.9115 0.6795; 0.6868 0.9094 0.9280; 0.8770 0.1155 0.1300; 0.8661 0.1071 0.3777; 0.8837 0.1064 0.6248; 0.8585 0.1132 0.8710; 0.8133 0.3438 0.1787; 0.9293 0.3439 0.4306; 0.8155 0.3403 0.6781; 0.9322 0.3391 0.9303; 0.8814 0.6076 0.1244; 0.8666 0.6078 0.3748; 0.8821 0.6063 0.6238; 0.8637 0.6014 0.8736; 0.8250 0.8478 0.1702; 0.9328 0.8423 0.4301; 0.8155 0.8419 0.6787; 0.9308 0.8270 0.9235"}}, "notes_on_the_results": {"doubts": ["In LDA, the Pbcn phase relaxed to a structure nearer to the tetragonal phase. It ended 0.08 Å rms from the pure tetragonal phase, with 0 atoms over 0.7 Å from its sites, and 7% of the way to the polar phase."]}, "run_times": ["one phase's search with PET-MAD, and its r²SCAN+rVV10 relaxations in our DFT code, 20 runs (96 atoms): 177 to 394 s each on 4 vCPUs (AMD EPYC).", "tighter r²SCAN+rVV10 relaxations of the phases in our DFT code, 15 runs (96 atoms): 52 to 763 s each on 8 vCPUs (AMD EPYC, Intel Xeon).", "r²SCAN+rVV10 single points in our DFT code, with a search for lower electronic states and Bader charges (96 atoms): 1,200 s on 8 vCPUs (AMD EPYC).", "the phases, bands and saddle relaxed again in r²SCAN, in our DFT code, with steps from PET-MAD (96 atoms): 3,078 s on 4 vCPUs (AMD EPYC).", "tighter r²SCAN relaxations of the phases in our DFT code (96 atoms): 309 s on 8 vCPUs (Intel Xeon).", "r²SCAN single points in our DFT code, with a search for lower electronic states (96 atoms): 632 s on 8 vCPUs (AMD EPYC).", "the phases, bands and saddle relaxed again in PBEsol, in our DFT code, with steps from PET-MAD (96 atoms): 1,435 s on 4 vCPUs (AMD EPYC).", "tighter PBEsol relaxations of the phases in our DFT code (96 atoms): 224 s on 8 vCPUs (AMD EPYC).", "PBEsol single points in our DFT code, with a search for lower electronic states (96 atoms): 372 s on 8 vCPUs (AMD EPYC).", "the phases, bands and saddle relaxed again in LDA, in our DFT code, with steps from PET-MAD (96 atoms): 3,492 s on 4 vCPUs (AMD EPYC).", "tighter LDA relaxations of the phases in our DFT code (96 atoms): 167 s on 8 vCPUs (Intel Xeon).", "LDA single points in our DFT code, with a search for lower electronic states (96 atoms): 328 s on 8 vCPUs (AMD EPYC).", "HSE06 single points in our DFT code, with a search for lower electronic states, 2 runs (96 atoms): 111 to 117 s each on one H100.", "r²SCAN+rVV10 single points in our DFT code, with a search for lower electronic states, 2 runs (96 atoms): 240 to 249 s each on 8 vCPUs (AMD EPYC).", "r²SCAN+rVV10 single points in our DFT code, with a search for lower electronic states (96 atoms): 115 s on 16 vCPUs (AMD EPYC)."]}